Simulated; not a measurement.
{"formula": "Li2Ca3Cl8", "space_group": "Cmce", "property": "band gap", "method": {"name": "HSE06, without phonons or spin–orbit coupling, but for the values that name the coupling", "program": "dft"}, "values": {"band_gap_eV": 6.94, "gap_type": "direct", "valence_top_at": "Γ", "conduction_bottom_at": "Γ", "least_direct_gap_eV": 6.94, "band_gap_with_spin_orbit_eV": 6.94}, "structure": {"cell": {"a": 8.061, "b": 14.956, "c": 10.864}, "sites": [["Li", "8f", 0, 0.1129, 0.3929], ["Ca", "4a", 0, 0, 0], ["Ca", "8e", 0.25, 0.3481, 0.25], ["Cl", "8f", 0, 0.0198, 0.7485], ["Cl", "8f", 0, 0.2308, 0.2494], ["Cl", "16g", 0.2478, 0.1235, 0.9966]], "relaxed_in": "r²SCAN+rVV10", "starting_structure": "a calculated one from the Alexandria database"}, "ground_state": {"method": "r²SCAN+rVV10", "program": "dft", "energy_above_hull_meV_per_atom": 36, "band_gap_eV": 5.91, "magnetic_order": "none"}, "notes_on_the_results": {"notes": ["Spin–orbit coupling doesn't change the gap in r²SCAN on this structure, and so is taken not to change HSE06's."], "on_the_method": {"known_error": "In our tests on 19 halides to which it gave over 6 eV, HSE06 was 2 eV narrower than the measured gap on average."}}, "run_times": {"this_property": ["HSE06 single point with band energies (26 atoms, 12 k-points, bands at 3 k-points): 48 s on 32 vCPUs (Intel Xeon).", "r²SCAN single point (26 atoms, 3×3×3 k-mesh): 12 s on 4 vCPUs (Intel Xeon).", "r²SCAN single point (26 atoms, 72 k-points): 20 s on 16 vCPUs (Intel Xeon).", "r²SCAN single point with band energies, 2 runs (26 atoms, 3×3×3 k-mesh): 15 s (bands at 15 k-points) and 27 s (bands at 47 k-points) on 16 vCPUs (Intel Xeon).", "r²SCAN+SOC single point with band energies (26 atoms, 3×3×3 k-mesh, with a search for the band edges over many further k-points): 45 s on 16 vCPUs (Intel Xeon).", "Together these used 55 vCPU-minutes.", "Of these, the runs added for a study of the band edges with spin–orbit coupling (methods run: r²SCAN, r²SCAN+SOC) used 29 vCPU-minutes.", "A calculation may also rest on runs that weren't added for it."]}}